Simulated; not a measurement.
{"formula": "RbMnI2Cl", "space_group": "P4/mmm", "property": "refractive index and optical absorption", "method": {"name": "r²SCAN+U+rVV10 by independent particles, moved to HSE06's gap, without excitons, local fields, phonons or spin–orbit coupling", "program": "dft", "known_error": "We have no test on magnets, and in our tests on 54 other crystals with direct gaps over 1.2 eV, it missed the refractive index measured below the gap by 3% on average."}, "notes": ["In a magnet one shift for all transitions is crude, and those within an ion's own shell, which colour many such crystals, are missing. If p, d or f levels of I form a band edge, spin–orbit coupling mixes them, which can brighten a weak or forbidden transition, though not one that parity forbids, and can shrink the spread between polarisations.", "Spin–orbit coupling, which is left out, narrows the band gap by an estimated 0.13 eV, and may move the onsets by as much.", "The onsets share the error of HSE06's gap. We have no test on such magnets, and in our tests on 44 magnetic insulators of 3d metals HSE06 missed the measured gap by 0.7 eV on average.", "The remaining notes are on the crystal's structure and ground state.", "In our tests on five chlorides and bromides, the gap in r²SCAN with a U was up to 1.5 eV too narrow.", "With spin–orbit coupling a gap in r²SCAN+U+rVV10 is usually too narrow, so it needn't be nearer the real one than the gap without.", "r²SCAN+U+rVV10 can choose the wrong magnetic order, or give one to a crystal that really has none."], "values": {"refractive_index_at_long_wavelengths": 1.96, "electronic_permittivity": 3.83, "refractive_index_at_589_nm": 2.02, "refractive_index_at_589_nm_by_polarisation": {"across c": 2.07, "along c": 1.93}, "birefringence_at_long_wavelengths": 0.105, "birefringence_at_589_nm": 0.133, "abbe_number": 19, "onset_of_direct_absorption_at_1_per_μm_eV": 3.79, "onset_above_band_gap_eV": 0.48, "onset_of_direct_absorption_at_10_per_μm_eV": 4.32, "direct_absorption_at_589_nm_per_μm": 0, "efficiency_of_an_ideal_solar_cell_0.5_μm_thick_by_direct_absorption_percent": 0.3}, "structure": {"cell": {"a": 5.866, "c": 4.931}, "sites": [["Rb", "1a", 0, 0, 0], ["Mn", "1d", 0.5, 0.5, 0.5], ["I", "2e", 0, 0.5, 0.5], ["Cl", "1c", 0.5, 0.5, 0]], "relaxed_in": "r²SCAN+U+rVV10 (U = 1.7 eV on Mn)", "starting_structure": "a calculated one from the Alexandria database"}, "ground_state": {"method": "r²SCAN+U+rVV10", "program": "dft", "energy_above_hull_meV_per_atom": 39, "magnetic_order": "antiferromagnetic"}, "notes_on_the_results": {"notes": ["Every transition is moved up by 0.51 eV, which makes the least direct gap 3.31 eV, as in HSE06. That is also its band gap.", "The transition across r²SCAN+U+rVV10's least direct gap is forbidden or nearly so: its Kane energy 2|p|²/m is under 0.01 eV. The first transition at that point whose mean Kane energy is 1 eV or more lies 0.45 eV higher.", "Direct absorption that is under 1 per μm, but can still matter in a thick piece, begins at the least direct gap of 3.31 eV.", "Some polarisation reaches 1 per μm at 3.76 eV, and at 4.36 eV all of them do, a spread of 0.59 eV. By axis, it is first reached at 3.76 eV across c and 4.36 eV along c.", "Up to 10 eV, the mean ε₂, smoothed by 0.1 eV, has peaks of 4.1 at 5.0 eV and 5.7 at 7.9 eV."]}, "run_times": {"this_property": ["HSE06 single point with band energies (10 atoms, 3×3×3 k-mesh, bands at 4 k-points, spin-polarised): 37 s on 16 vCPUs (Intel Xeon).", "r²SCAN+U+rVV10 single point with independent-particle optics (10 atoms, 5×5×5 k-mesh, 134 bands, k·p interpolation between the k-points, spin-polarised): 4.5 min on 4 vCPUs (Intel Xeon).", "r²SCAN+U+rVV10 single point with independent-particle optics (10 atoms, 5×5×5 k-mesh, 1 k-point for the optics, 34 empty bands, spin-polarised): 86 s on 4 vCPUs (Intel Xeon).", "Together these used 34 vCPU-minutes."]}}